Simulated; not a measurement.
{"title": "SF₆ breaking its S–F bond, on bare NiSi(010), in the setting Pnma, whose b is the shortest axis", "sort": "an etchant's dissociation", "process": "chemical etching, by neutral molecules or atoms in a vacuum, with no ions, light or solvent", "equation": "the surface + SF₆(g) → 2 F (each on 1 Si) + SF₄ (on 1 Ni), where the SF₄ is held only through its F, with no bond from its S to the surface", "notation": "A star marks an atom that is bound to the rest of the solid, a dot a dangling bond, and (g) one molecule or atom in the gas.", "surface": "bare NiSi(010), in the setting Pnma, whose b is the shortest axis.", "molecules": ["SF₆, sulfur hexafluoride"], "series": [{"series": "A molecule breaks one of its bonds on a bare surface (the surface: bare NiSi(010), in the setting Pnma, whose b is the shortest axis)", "what_changes": "the etchant", "here": "SF₆"}, {"series": "A molecule breaks one of its bonds on a bare surface (the etchant: SF₆)", "what_changes": "the surface and its site", "here": "bare NiSi(010), in the setting Pnma, whose b is the shortest axis"}], "method": {"slab": "The slab was cut from the bulk crystal, with 5 atomic layers. The lowest 2 are held at the bulk's places. For this record DFT relaxed all but the 32 held atoms of the slab's 80 (Ni₄₀Si₄₀), in a periodic cell of 10.18 by 11.09 Å at 90° (1.13 nm²) that is 25 Å high.", "dft": "Plane-wave PAW DFT, with a cutoff of 570 eV (around which the plane waves fade out), a 3×3 mesh of k-points shifted from Γ by 0.5 and 0.5 of a step, Gaussian smearing of 0.2 eV and a dipole correction. Each gas is one molecule in a box, at the same cutoff. Structures were converged on r²SCAN+rVV10's own forces, to 0.03 eV/Å unless a doubt says otherwise, by our optimiser, in which a learned potential only chooses the next point. Each energy is then a single point with a search for lower electronic states, magnetic ones included. The values in rev-vdW-DF2 and RPBE are such single points on r²SCAN+rVV10's structures, and not those methods' own minima or saddles. RPBE has no dispersion term, so can put a state that dispersion binds, as it does a large adsorbed molecule, far too high.", "search": "Paths were searched with the potential PET-MAD (PET-MAD-S 1.6, learned from r²SCAN without spin), with D3(BJ) added. From 16 choices of reacting atoms it relaxed 125 poses with the bonds half made, tried to climb from 24 of them to saddles, and drove the bonds from 26 other starts, and found 13 paths, repeats included. The choices were of these sorts: with only F drawn to Si; with only F drawn to Ni; with F drawn to Ni and S to Si; with F drawn to Si and S to Ni; with F drawn to Si and S to Si; with F drawn to Ni and S to Ni. 3 of the lowest paths were then tried in DFT. The record gives one that runs downhill from the gas if there is one, and otherwise the lowest, preferring those without side reactions. Each saddle has a negative curvature in DFT, and was followed down on both sides. A lower path, or another reaction altogether, may exist. Any barrier between the gas and the path's start wasn't searched for in DFT. Beside those counts, a second search from 28 new starts, with another learned potential, offered DFT no further path. The lowest product was sought from poses of the whole gas, and then by 609 relaxations in another learned potential, with the fragments set down at random sites or as in like cases' products. DFT relaxed 4 of the forms that those searches gave. The times that are listed leave out those searches' runs on the potentials.", "zero_point_terms": "They are harmonic, from the vibrations of 14 atoms at and around the reacting bonds, with all the others held.", "warnings": "The optimiser's points go through the program's interface for dynamics, which can warn of a trajectory's energy whenever the search jumps to an unrelated structure. A real change of electronic state at a given structure shows against its single point, and is then listed as a doubt."}, "known_errors": ["This sort of step hasn't been checked against measurements. Where 17 saddles from the same search were set against experiments, mostly for small molecules on silicon and metals, r²SCAN+rVV10's energy from the gas was off by 0.38 eV on average (70% of their mean size), and too low in 16. In a related check of 14 measured bonds of H, O, Cl and I atoms to metals, r²SCAN+rVV10 overbound by a mean 12% (28% in the four with a halogen), where RPBE erred by 5%.", "In a random 44 steps with a whole barrier, a harder search from another seed moved that by a mean 0.04 eV (3%), and lowered no highest saddle by over 0.05 eV, but in two it found only a barrier 0.3 or 0.5 eV (5 or 48%) higher. Of eight with a partial or stray path, it lowered one by 1.05 eV (75% of those barriers' mean). Of 11 with no barrier, it gave a saddle in one. ", "Energies are electronic ones, extrapolated to no smearing, with no zero-point, thermal or entropy terms and no spin–orbit coupling. They hold for this slab and coverage, and the slab's size wasn't varied for this case."], "doubts": ["Some of these results are doubtful; see the notes after them."], "reacting_bonds": {"mechanism_searched": "One S–F bond parts. The halves were drawn towards open atoms of the surface, but are free to end anywhere, or to part further.", "site_and_mechanism": "with only F drawn to Si", "bonds_to_break": ["F82–S81"], "pairs_that_the_search_drew_together": ["Si73–F82"]}, "outcome": "One saddle was found on the path. The lowest product found with no other bond of the gas parted is F (on 1 Si) + SF₅ (on 1 Si).", "values": [{"quantity": "barrier", "definition": "The energy of the saddle less that of the path's start.", "eV": {"r²SCAN+rVV10": 0.39, "rev-vdW-DF2": 0.1, "RPBE": 0.28}, "agreement": "The slab's 2 methods with dispersion span 0.29 eV, or 74% of r²SCAN+rVV10's value.", "zero_point_term_to_add_eV": {"r²SCAN+rVV10": -0.12}}, {"quantity": "saddle's energy from the gas", "definition": "The energy of the saddle less that of the reactants apart. It's negative where the saddle lies below the gas's level.", "eV": {"r²SCAN+rVV10": 0.13, "rev-vdW-DF2": -0.09, "RPBE": 0.43}, "agreement": "The slab's 2 methods with dispersion disagree on the sign, and span 0.22 eV, or 169% of r²SCAN+rVV10's value. RPBE, without dispersion, has the same sign as r²SCAN+rVV10.", "zero_point_term_to_add_eV": {"r²SCAN+rVV10": -0.12}}, {"quantity": "reverse barrier", "definition": "The energy of the saddle less that of the path's end.", "eV": {"r²SCAN+rVV10": 5.24, "rev-vdW-DF2": 4.95, "RPBE": 4.95}, "agreement": "The slab's 2 methods with dispersion span 0.29 eV, or 6% of r²SCAN+rVV10's value.", "zero_point_term_to_add_eV": {"r²SCAN+rVV10": -0.02}}, {"quantity": "largest rise", "definition": "Each method's own largest rise from one state to a later one, between the reactants and the products, among the states that it calculated. In r²SCAN+rVV10 it's from the path's start to the saddle.", "eV": {"r²SCAN+rVV10": 0.39, "rev-vdW-DF2": 0.1, "RPBE": 0.43}, "agreement": "The slab's 2 methods with dispersion span 0.29 eV, or 74% of r²SCAN+rVV10's value.", "zero_point_term_to_add_eV": {"r²SCAN+rVV10": -0.12}}, {"quantity": "adsorption energy", "definition": "The energy of the path's start less that of the reactants apart. It's negative where the gas binds, before it reacts. Only places near the reacting sites were searched.", "eV": {"r²SCAN+rVV10": -0.26, "rev-vdW-DF2": -0.19, "RPBE": 0.15}, "agreement": "The slab's 2 methods with dispersion agree on the sign, and span 0.07 eV, or 27% of r²SCAN+rVV10's value. RPBE, without dispersion, has the opposite sign to r²SCAN+rVV10.", "zero_point_term_to_add_eV": {"r²SCAN+rVV10": 0.01}}, {"quantity": "reaction energy", "definition": "The energy of the path's end less that of the reactants apart. It's negative where the step releases energy. The product is the minimum in which this path ends, and may not be the lowest.", "eV": {"r²SCAN+rVV10": -5.11, "rev-vdW-DF2": -5.04, "RPBE": -4.51}, "agreement": "The slab's 2 methods with dispersion agree on the sign, and span 0.07 eV, or 1% of r²SCAN+rVV10's value. RPBE, without dispersion, has the same sign as r²SCAN+rVV10.", "zero_point_term_to_add_eV": {"r²SCAN+rVV10": -0.1}}, {"quantity": "reaction energy to the lowest product found, with no further reaction", "definition": "The energy of the same bond's splitting, to the lowest product of a separate search over sites and conformers, which a learned potential proposed and DFT relaxed. No path to that product was calculated. This case's series take this value. In it S81 is bonded to F87, F86, F85, F84, F83 and Si79; F82 is bonded to Si77. The path's own product is lower, but has reacted further.", "eV": {"r²SCAN+rVV10": -3.48, "rev-vdW-DF2": -3.39, "RPBE": -2.68}, "agreement": "The slab's 2 methods with dispersion agree on the sign, and span 0.09 eV, or 3% of r²SCAN+rVV10's value. RPBE, without dispersion, has the same sign as r²SCAN+rVV10."}], "rate_constants": {"about": "log₁₀ of rates in s⁻¹ over one saddle at one site, by harmonic transition-state theory. Each takes its method's energies, and r²SCAN+rVV10's quantum vibrations of the atoms that the zero-point terms cover, with those under 50 cm⁻¹ raised to that. The spread is that of the methods with dispersion. It isn't the whole error, since tunnelling, other paths, anharmonic motion and the other atoms' entropy are left out. None is given where a barrier is too low for the theory, or from a molecule that the method binds by under 3kT. They haven't been checked against measurements, and aren't rates of growth or etching.", "tables": [{"of": "From the gas over the saddle. It's for a free site and an ideal gas at 1 Torr, and holds while adsorbed molecules mostly desorb again. None is given where they would mostly fill the site.", "rates": [{"celsius": 25, "log10_per_second": {"r²SCAN+rVV10": 1.7, "rev-vdW-DF2": null, "RPBE": -3.4}}, {"celsius": 250, "log10_per_second": {"r²SCAN+rVV10": 2.6, "rev-vdW-DF2": null, "RPBE": -0.3}}, {"celsius": 600, "log10_per_second": {"r²SCAN+rVV10": 3.4, "rev-vdW-DF2": null, "RPBE": 1.7}}]}, {"of": "From the path's start over the saddle. The molecule can desorb instead, so this doesn't rank gases by how readily they react.", "rates": [{"celsius": 25, "log10_per_second": {"r²SCAN+rVV10": 8.2, "rev-vdW-DF2": null, "RPBE": null}}, {"celsius": 250, "log10_per_second": {"r²SCAN+rVV10": 10.5, "rev-vdW-DF2": null, "RPBE": null}}, {"celsius": 600, "log10_per_second": {"r²SCAN+rVV10": 11.9, "rev-vdW-DF2": null, "RPBE": null}}]}, {"of": "Backwards from the path's end over the saddle.", "rates": [{"celsius": 25, "log10_per_second": {"r²SCAN+rVV10": -76.2, "rev-vdW-DF2": -71.2, "RPBE": -71.2}, "spread_in_decades": 5.0}, {"celsius": 250, "log10_per_second": {"r²SCAN+rVV10": -38.2, "rev-vdW-DF2": -35.3, "RPBE": -35.3}, "spread_in_decades": 2.9}, {"celsius": 600, "log10_per_second": {"r²SCAN+rVV10": -18.0, "rev-vdW-DF2": -16.3, "RPBE": -16.3}, "spread_in_decades": 1.7}]}]}, "states": {"about": "All of these are r²SCAN+rVV10's, unless a key names another method. An atom's number is its place in the cell, and a bonded neighbour is any atom within about 1.3 times the sum of the covalent radii, which at a saddle can be a mere contact. Energies count from the surface before the step, with any arriving gas far away. An imaginary wavenumber is from DFT's curvature along a direction that the optimiser's model gave, so its size is a lower limit. Bader's charges are left out where their basins were doubtful, and on a slab with covalent bonds between like atoms, where their signs can mislead. Löwdin's are on another scale, and are too positive by the electrons that their orbitals miss, as their mean shows. Atoms' moments are Hirshfeld's. Where a molecule has no bound empty level, its LUMO is a state of its box. The dipole is the whole cell's, and is positive where its positive end is on top.", "in_order": [{"state": "the surface before the step", "is": "a minimum", "bonded_neighbours_Å": {"Si73": "Ni71 2.22, Ni65 2.34, Ni53 2.36, Ni49 2.36, Si61 2.46"}, "loewdin_charges_e": {"Si73": -0.29, "mean of all atoms": 0.12}, "work_function_eV": 4.78, "dipole_e_Å": 0.1}, {"state": "the arriving gas", "is": "a molecule of SF₆", "lengths_Å": {"F82–S81": 1.57}, "bonded_neighbours_Å": {"S81": "F83 1.57, F87 1.57, F85 1.57, F86 1.57, F82 1.57, F84 1.57", "F82": "S81 1.57"}, "loewdin_charges_e": {"S81": 2.79, "F82": -0.37, "mean of all atoms": 0.08}, "homo_lumo_gap_eV": {"r²SCAN+rVV10": 8.23}}, {"state": "the path's start", "is": "a minimum", "energy_eV": -0.26, "lengths_Å": {"F82–S81": 1.58, "Si73–F82": 3.31}, "bonded_neighbours_Å": {"Si73": "Ni71 2.22, Ni65 2.34, Ni53 2.36, Ni49 2.36, Si61 2.45", "S81": "F87 1.57, F85 1.57, F86 1.57, F83 1.57, F82 1.58, F84 1.58", "F82": "S81 1.58"}, "loewdin_charges_e": {"Si73": -0.28, "S81": 2.77, "F82": -0.37, "mean of all atoms": 0.12}, "work_function_eV": 4.65, "dipole_e_Å": 0.18}, {"state": "the saddle", "is": "a saddle", "energy_eV": 0.13, "lengths_Å": {"F82–S81": 1.76, "Si73–F82": 2.35}, "imaginary_wavenumber_per_cm": 433, "bonded_neighbours_Å": {"Si73": "Ni71 2.23, Ni49 2.36, Ni65 2.36, Ni53 2.38, Si61 2.47", "S81": "F87 1.57, F85 1.58, F86 1.61, F83 1.62, F84 1.72, F82 1.76", "F82": "S81 1.76"}, "loewdin_charges_e": {"Si73": -0.17, "S81": 2.49, "F82": -0.41, "mean of all atoms": 0.12}, "moments_muB": {"cell": 0.34, "Si73": 0.04, "S81": 0.08, "F82": 0.03}, "work_function_eV": 4.98, "dipole_e_Å": -0.02}, {"state": "the path's end", "is": "a minimum", "energy_eV": -5.11, "lengths_Å": {"F82–S81": 3.02, "Si73–F82": 1.62}, "bonded_neighbours_Å": {"Si73": "F82 1.62, Ni71 2.27, Ni49 2.37, Ni65 2.42, Ni53 2.42, Si61 2.49", "S81": "F87 1.55, F86 1.56, F85 1.62, F84 1.81", "F82": "Si73 1.62"}, "loewdin_charges_e": {"Si73": 0.28, "S81": 1.94, "F82": -0.48, "mean of all atoms": 0.12}, "work_function_eV": 4.65, "dipole_e_Å": 0.18, "other_bonds_since_the_reactants": "Ni66–F84 and Si77–F83 formed, and S81–F83 parted"}]}, "structures": {"about": "Positions in Å of the reacting groups and the atoms that hold them, with the vacuum along +z. The minima and saddles are r²SCAN+rVV10's. The slab is periodic in its plane, so two bonded atoms may be printed a cell apart.", "the path's start": "Ni49 -0.01 1.67 11.25; Ni53 2.54 1.10 11.25; Si61 3.50 3.32 11.16; Ni65 2.46 4.95 12.51; Ni66 2.43 -1.43 12.62; Ni71 -0.13 4.20 12.60; Si73 1.58 2.78 12.59; Si77 4.13 0.00 12.61; S81 1.65 -0.12 16.46; F82 1.30 0.79 15.22; F83 3.15 0.33 16.36; F84 1.95 -1.33 15.48; F85 1.34 1.07 17.43; F86 0.14 -0.58 16.54; F87 2.00 -1.04 17.69", "the saddle": "Ni49 0.01 1.67 11.26; Ni53 2.55 1.11 11.22; Si61 3.49 3.32 11.17; Ni65 2.46 4.95 12.52; Ni66 2.42 -1.46 12.72; Ni71 -0.11 4.20 12.62; Si73 1.58 2.76 12.63; Si77 4.13 -0.02 12.52; S81 1.95 0.40 15.94; F82 1.84 1.59 14.65; F83 3.55 0.36 15.73; F84 1.79 -0.84 14.76; F85 2.09 1.57 17.00; F86 0.34 0.43 16.08; F87 2.05 -0.70 17.06", "the path's end": "Ni49 0.04 1.66 11.30; Ni53 2.58 1.10 11.24; Si61 3.46 3.29 11.20; Ni65 2.45 4.97 12.46; Ni66 2.45 -1.51 12.74; Ni71 -0.09 4.22 12.59; Si73 1.59 2.72 12.74; Si77 4.14 0.03 12.69; S81 2.70 -0.12 16.04; F82 1.90 2.17 14.23; F83 4.48 0.61 14.17; F84 1.91 -1.13 14.76; F85 3.42 0.62 17.29; F86 1.60 -0.67 16.98; F87 3.73 -1.28 16.14"}, "notes_on_the_results": {"doubts": ["This five-layer slab takes a (1×2) distortion of up to 0.5 Å, which is calculated and not a measured one, and an adsorbate can change it.", "By the path's end, S81–F83 parted too. The search didn't ask for that, and the energies include it.", "The single point of the saddle has a force of 0.14 eV/Å, where the run that made its structure had 0.03. That run had no spin, and the single point has moments."]}, "run_times": ["search for the step's paths with the learned potential PET-MAD and D3(BJ) (87 atoms): 8,042 s on 16 vCPUs (AMD EPYC).", "starts for a second search with the learned potential PET-MAD and D3(BJ) (87 atoms): 605 s on 8 vCPUs (AMD EPYC).", "searches for saddles and their ends with a learned potential, and not DFT (87 atoms): 49 s on one shared H100.", "r²SCAN+rVV10 relaxation, with the learned potential PET-MAD choosing the steps, 8 runs (80 to 87 atoms): 149 to 1,193 s each on 16 vCPUs (AMD EPYC, AMD EPYC 9755, Intel Xeon Platinum 8488C).", "r²SCAN+rVV10 single point, with a search for lower electronic states, 11 runs (80 to 87 atoms): 460 to 1,903 s each on 16 vCPUs (AMD EPYC, AMD EPYC 9755, Intel Xeon, Intel Xeon 6975P-C).", "r²SCAN+rVV10 relaxation of a molecule in the DFT code, with the learned potential PET-MAD choosing the steps (7 atoms): 19 s on 8 vCPUs (AMD EPYC).", "r²SCAN+rVV10 single point of a molecule in the DFT code, with a search for lower electronic states (7 atoms): 17 s on 8 vCPUs (AMD EPYC).", "r²SCAN+rVV10 search for saddles and their ends in the DFT code, with the learned potential PET-MAD choosing the steps (87 atoms): 2,464 s on 16 vCPUs (AMD EPYC).", "rev-vdW-DF2 single point, with a search for lower electronic states, 2 runs (80 to 87 atoms): 519 to 689 s each on 16 vCPUs (AMD EPYC 9755, Intel Xeon).", "RPBE single point, with a search for lower electronic states, 2 runs (80 to 87 atoms): 330 to 566 s each on 16 vCPUs (AMD EPYC, AMD EPYC 9755).", "rev-vdW-DF2 single point of a molecule in the DFT code, with a search for lower electronic states (7 atoms): 13 s on 8 vCPUs (AMD EPYC).", "RPBE single point of a molecule in the DFT code, with a search for lower electronic states (7 atoms): 8 s on 8 vCPUs (AMD EPYC).", "rev-vdW-DF2 single points on 3 structures in the DFT code, with a search for lower electronic states (87 atoms): 1,814 s on 16 vCPUs (Intel Xeon).", "RPBE single points on 3 structures in the DFT code, with a search for lower electronic states (87 atoms): 1,204 s on 16 vCPUs (AMD EPYC).", "r²SCAN+rVV10 force constants by finite differences in the DFT code, 4 runs (80 to 87 atoms): 1,948 to 5,491 s each on 16 vCPUs (AMD EPYC 9755, Intel Xeon 6975P-C).", "r²SCAN+rVV10 force constants by finite differences in the DFT code (7 atoms): 94 s on 8 vCPUs (AMD EPYC)."]}